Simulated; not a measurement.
{"formula": "ScNiRuAl", "space_group": "Pmmm", "property": "electric field gradients and quadrupole couplings", "method": {"name": "r²SCAN", "program": "our DFT code", "known_error": "In our tests on 74 crystals, 83 quadrupole couplings of various elements lay typically 10% from the measured ones, and within 25% four times in five, though small ones can be far off."}, "notes": ["The gradients are for atoms at rest. Vzz is the tensor's principal value of largest size. A coupling is the size of eQVzz/h, for the isotope's tabulated quadrupole moment Q (Stone, IAEA, INDC(NDS)-0833, 2021).", "The gradient at Ni is less sure than the known error says. In our repeats of gradients over 0.3 × 10²¹ V/m² that passed our other checks, our DFT code's and VASP's sizes differed by over a quarter at 17 of 48 sites of Ni and 12 of 44 of Ir, against 4% of all others."], "caution": "Some of these results are doubtful; see the notes after them.", "values": {"sites": {"Sc": {"Vzz_1e21_V_per_m2": -2.3, "asymmetry": 0.5, "isotope": "45Sc", "quadrupole_coupling_size_MHz": 12.2, "highest_NQR_line_MHz": 2.55}, "Ni": {"Vzz_1e21_V_per_m2": -1.92, "asymmetry": 0.63, "isotope": "61Ni", "quadrupole_coupling_size_MHz": 7.53, "highest_NQR_line_MHz": 4.01}, "Ru": {"Vzz_1e21_V_per_m2": 8.69, "asymmetry": 0.22, "isotope": "101Ru", "quadrupole_coupling_size_MHz": 96.7, "highest_NQR_line_MHz": 28.7}, "Al": {"Vzz_1e21_V_per_m2": -1.99, "asymmetry": 0.23, "Vzz_axis": "along b", "isotope": "27Al", "quadrupole_coupling_size_MHz": 7.05, "highest_NQR_line_MHz": 2.09}}}, "structure": {"cell": {"a": 3.169, "b": 4.23, "c": 4.222}, "sites": [["Sc", "1a", 0, 0, 0], ["Ni", "1f", 0.5, 0.5, 0], ["Ru", "1d", 0.5, 0, 0.5], ["Al", "1g", 0, 0.5, 0.5]], "relaxed_in": "r²SCAN", "starting_structure": "a calculated one from the Alexandria database"}, "ground_state": {"method": "r²SCAN", "program": "our DFT code", "energy_above_hull_meV_per_atom": 8, "magnetic_order": "none"}, "notes_on_the_results": {"notes": ["By Löwdin's projections, Al's p orbital along the axis of Vzz holds 0.87 electrons, and the two across it 0.81 each on average. These counts move charge from anions to cations, so they compare only between sites with like neighbours, and to about 0.03 electron. In our tests an imbalance of under 0.2 electron followed the gradient poorly.", "At Sc, Ni and Ru, a coarser mesh of k-points may change the gradient by up to a quarter, or by 0.04 × 10²¹ V/m² where it is small."]}, "run_times": {"this_property": ["Our DFT code, r²SCAN single point with electric field gradients, 2 runs (4 atoms): 14 s (6,916 k-points) and 27 s (17,328 k-points) on 16 vCPUs (AMD EPYC).", "Our DFT code, r²SCAN single point (4 atoms, 3,630 k-points): 28 s on 4 vCPUs (AMD EPYC).", "Together these used 13 vCPU-minutes."]}}